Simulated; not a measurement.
{"formula": "Y2O2Te", "space_group": "I4/mmm", "property": "point defect", "of": {"defect": "N on O's site"}, "method": {"name": "HSE06 supercell at one k-point, with the atoms held where r²SCAN left them after a search in PBEsol, and corrected for its size", "program": "VASP 6.6.1, with our DFT code for the band gap and the permittivities, and pydefect 0.10.1 for the correction"}, "notes": ["Charges from +1 to −1 were calculated, in a supercell of 60 atoms whose images lie 11.1 Å apart. There, at one mean-value k-point, away from Γ, VASP relaxed nine defect structures with PBEsol, and then, with r²SCAN, the best at each charge that the defect held. A relaxation stops, often at its first step in the second functional, once it is predicted to gain under 4 meV more in the first or 8 meV in the second, and that gain is counted. One that runs out of steps may have up to 50 meV left. The size correction (after Kumagai and Oba) uses a static permittivity of 14 to 28 by axis.", "Only the nearest neighbours are listed, so longer bonds may be left out.", "The remaining notes are on the crystal's structure and ground state.", "The gap in r²SCAN is typically 20 to 30% too narrow, by our tests."], "caution": "Some of these results are doubtful; see the notes after them.", "structure": {"cell": {"a": 3.924, "c": 12.464}, "sites": [["Y", "4e", 0, 0, 0.3367], ["O", "4d", 0, 0.5, 0.25], ["Te", "2a", 0, 0, 0]], "relaxed_in": "r²SCAN", "starting_structure": "a calculated one from the Materials Project"}, "values": {"host_band_gap_eV": 1.65, "stable_charges": null, "transition_levels": [{"charges": "+1/-1", "above_valence_band_eV": null, "below_conduction_band_eV": null}]}, "ground_state": {"method": "r²SCAN", "program": "our DFT code", "energy_above_hull_meV_per_atom": 0, "magnetic_order": "none"}, "notes_on_the_results": {"notes": ["VASP then ran HSE06 on three of the defect's structures and on the perfect cell, with the atoms held. Those are the states that were stable in r²SCAN or might become so, and the hybrid hasn't tested any other charge. The valence-band top is the perfect cell's highest level, moved by r²SCAN's step from its k-point to the true top, and the gap of 1.7 eV is HSE06's by our DFT code. These values leave out spin–orbit coupling, which narrows the ground state's gap by 0.02 eV.", "A carrier is widely spread in the hybrid. In so small a cell its exchange with itself and the size correction then make its level too deep, so that isn't settled.", "As the Fermi level rises through the gap, the defect's charge seems to go from +1 to −1. (+1/−1) isn't settled, and came out 0.22 eV above the valence-band top and 1.44 eV below the conduction-band bottom. It takes more than one electron at once, but there the charge 0 lies 0.00 eV higher, so near that a negative U isn't shown.", "Counting from the valence-band top, the study from r²SCAN's energies, in the same gap, has (0/−1) shallow, about 0.012 eV from the valence-band top by a hydrogen-like model.", "At a charge of −1, it has 4 Y at 2.19 Å, where O had 4 Y at 2.24 Å. At a charge of +1, it has 4 Y at 2.19 Å, where O had 4 Y at 2.24 Å, and two Te have formed a bond of 3.11 Å.", "At a charge of +1 a carrier has a wide orbital, which in so small a cell gains up to 0.11 eV too much by exchange with itself, so it may be bound that much less."], "on_the_method": {"known_error": "Only two deep acceptors' levels were checked, which were 0.06 and 0.13 eV deeper than measured."}}, "run_times": {"this_property": ["Our DFT code, r²SCAN single point (5 atoms, 100 k-points): 4 s on 4 vCPUs (AMD EPYC).", "Our DFT code, HSE06 single point with band energies (5 atoms, 147 k-points, bands at 4 k-points): 6.1 min on 16 vCPUs (AMD EPYC).", "Our DFT code, r²SCAN single point with band energies (5 atoms, 243 k-points, bands at 4 k-points): 5 s on 4 vCPUs (AMD EPYC).", "Our DFT code, r²SCAN DFPT Γ-point phonons, permittivity and Born charges with their ground state (5 atoms, 147 k-points, further k-points of its own for the field's response): 34 s on 4 vCPUs (AMD EPYC).", "pydefect, finite-size charge corrections, 11 runs: 2 to 3 s each on 4 vCPUs, summing to 24 s.", "Its runs, timed or not, include those on the perfect crystal, and the semilocal search for the defect's structures."]}}